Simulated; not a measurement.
{"formula": "UCu4Al8", "space_group": "I4/mmm", "property": "Bader charges", "method": {"name": "r²SCAN, with Bader's analysis of the density", "program": "our DFT code", "known_error": "In our tests on over 100 crystals, our DFT code's and VASP's mean charges of an element differed by 0.01 e in the median, and by about 0.3 e at most, in perchlorates, where our DFT code's match a calculation with all the electrons."}, "notes": ["Sites are numbered by element in the order of the structure's list, and are given only where an element's atoms differ by 0.05 e or more.", "A Bader charge is not an oxidation state: in a salt it's usually smaller, and in an alloy it also counts how the atoms share the space.", "Our own script averages the atoms' charges, and gives any maximum of the density on a bond between two like atoms of a non-metal or metalloid to those atoms.", "Electrons between the atoms, as in an electride, count as an atom's unless the density has a maximum there.", "The values leave out spin–orbit coupling.", "The remaining notes are on the crystal's structure and ground state.", "A partly filled 5f shell has several states in r²SCAN, and a calculation can end in one that is up to 0.1 eV per atom above the lowest, with another gap and another ranking of the magnetic orders. In our tests, r²SCAN's volumes for metals with moments on uranium ran from 4% too small to 7% too large.", "DFT can miss strong correlation in the 5f bands of uranium, so the real states at the Fermi level may be quite different.", "r²SCAN can give a metal moments that are too large, or that the real one lacks, and can choose the wrong order."], "caution": "The crystal's structure or ground state is in some doubt; see the notes after the results.", "structure": {"cell": {"a": 8.783, "c": 5.081}, "sites": [["U", "2a", 0, 0, 0], ["Cu", "8f", 0.25, 0.25, 0.25], ["Al", "8i", 0.3477, 0, 0], ["Al", "8j", 0.2817, 0.5, 0]], "relaxed_in": "r²SCAN", "starting_structure": "a calculated one from the Materials Project"}, "values": {"mean_charges_e": {"U": 1.02, "Cu": -1.36, "Al": 0.55}, "charges_of_unlike_sites_e": {"Al1": 0.46, "Al2": 0.65}, "mean_basin_volumes_Å3": {"U": 22.3, "Cu": 17.7, "Al": 12.9}}, "ground_state": {"method": "r²SCAN", "program": "our DFT code", "energy_above_hull_meV_per_atom": 0, "magnetic_order": "antiferromagnetic"}, "notes_on_the_results": {"notes": ["The remaining notes are on the crystal's structure and ground state.", "Learned potentials relaxed some other structures of this formula and put them higher, and DFT didn't calculate them, so one may still be lower.", "The ground state's moments on uranium are the spins alone, without the orbital moments that spin–orbit coupling brings. The real moments on uranium, and their order, may be quite different, and in many such metals they vanish.", "In its magnetic order, a distortion strains the crystal by up to 0.2%, which is averaged out in the structure that is given."]}, "run_times": {"this_property": ["Our DFT code, r²SCAN single point with Bader charges (26 atoms, 240 k-points, spin-polarised): 50 s on 16 vCPUs (AMD EPYC)."]}}